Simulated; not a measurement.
{"formula": "C8H8N2O", "space_group": "P-1", "property": "relaxed structure and formation energy", "method": {"name": "r²SCAN+rVV10", "program": "dft", "known_error": "On molecular and organic crystals with hydrogen in our tests, none with a Hubbard U, it put 14 formation energies 0.1 eV per atom below their measured enthalpies, and made volumes 5% too small, on average. Its competing phases and elements may have used any of our builds. Put on one zero, their energies agreed within 0.13 meV per atom in nine of ten, but about one magnetic run in fifty ended in another state."}, "notes": ["The hull is built from a list of measured and predicted phases of these elements, in the same method. Most of those were relaxed by a learned potential and then loosely by DFT, which in a few left the potential's cell as it was.", "The formation energy leaves out zero-point energy, which matters with so much hydrogen, and in our tests those of compounds rich in N–H bonds lay 0.06 to 0.19 eV per atom below their measured enthalpies.", "The cohesive energy is relative to free atoms, and not to free molecules.", "An organic compound can lie far above the hull and still keep, since its bonds change only over high barriers.", "The groups are judged by their atoms' distances, and leave out bonds to metals.", "A label such as C1 counts that element's sites, in the structure's order.", "The formation energy is relative to graphite, H₂ molecules, O₂ molecules and N₂ molecules.", "Our list of phases has no other structure of this formula, so none was compared.", "In a crystal of molecules, the gap in r²SCAN+rVV10 was typically 35 to 45% narrower than by G₀W₀ in our tests."], "values": {"formation_energy_eV_per_atom": -0.155, "energy_above_hull_meV_per_atom": 171, "cohesive_energy_eV_per_atom": 5.04, "band_gap_eV": 2.72, "gap_is_direct": false, "least_direct_gap_eV": 2.93, "density_g_per_cm3": 1.47, "volume_Å3_per_atom": 8.84, "magnetic_order": "none", "covalent_groups_of_non_metals_per_formula_unit": {"C8H8N2O": 1}, "dimensions_of_bonding": 0, "is_polar": false, "nearest_neighbours_Å": {"H–N": 1.04, "C–H": 1.08, "C–N": 1.16, "C–O": 1.25, "C–C": 1.38}, "neighbours": {"C1 and C3": "3 H at 1.09 Å and 1 C at 1.48 to 1.49 Å", "C2": "1 H at 1.08 Å and 2 C at 1.38 and 1.40 Å (C–C–C 120°)", "C4": "1 N at 1.35 Å and 2 C at 1.38 and 1.48 Å", "C5 and C6": "3 C at 1.40 to 1.49 Å", "C7": "1 O at 1.25 Å, 1 N at 1.38 Å and 1 C at 1.44 Å", "C8": "1 N at 1.16 Å and 1 C at 1.41 Å (N–C–C 178°)", "H1, H2, H3, H4, H5, H6 and H7": "1 C at 1.08 to 1.09 Å", "H8": "1 N at 1.04 Å, facing 1 O at 1.74 Å (N–H···O 175°)", "O": "1 C at 1.25 Å", "N1": "1 H at 1.04 Å and 2 C at 1.35 and 1.38 Å (C–N–C 125°)", "N2": "1 C at 1.16 Å"}, "lowest_mixture_of_other_formulas": [{"formula": "C", "share_of_atoms": 0.421}, {"formula": "NH3·H2O", "space_group": "Pbca", "share_of_atoms": 0.368, "formation_energy_eV_per_atom": -0.675}, {"formula": "NH3", "space_group": "P2_13", "share_of_atoms": 0.21, "formation_energy_eV_per_atom": -0.365, "structure_is_from": "the Materials Project"}], "energy_above_that_mixture_meV_per_atom": 171}, "measured": ["Measured at an unlisted temperature: a = 3.975 Å, b = 7.417 Å, c = 12.820 Å, α = 76.36°, β = 88.54° and γ = 88.62° (Acta Crystallographica E, 2004; COD 2203241). The relaxed volume is 8.6% smaller. In the measured cell, the relaxed fractional coordinates put every atom but H within 0.08 Å of its measured place, and every H within 0.25 Å. A measured place of H is often rough, above all where it was found with X-rays, which hardly see H and put it too near the atom that it is bonded to. One C atom's nearest N in the measured crystal lies at 1.13 Å, and in the relaxed one those two lie 1.16 Å apart. Either the calculation or the measurement may be at fault, since published coordinates are often much less sure than the cell.", "Measured: volume 9.66 Å³/atom (293 K, diffraction)."], "structure": {"cell": {"a": 3.798, "b": 7.207, "c": 12.555, "alpha": 77.67, "beta": 89.58, "gamma": 90.12}, "sites": [["C", "2i", 0.0142, 0.1612, 0.3776], ["C", "2i", 0.0226, 0.4419, 0.2179], ["C", "2i", 0.0323, 0.7211, 0.0592], ["C", "2i", 0.0705, 0.6404, 0.6764], ["C", "2i", 0.0655, 0.369, 0.8262], ["C", "2i", 0.2487, 0.2664, 0.7609], ["C", "2i", 0.3509, 0.351, 0.6509], ["C", "2i", 0.3534, 0.0774, 0.8031], ["H", "2i", 0.1688, 0.856, 0.0551], ["H", "2i", 0.1521, 0.1592, 0.4539], ["H", "2i", 0.1662, 0.3579, 0.1704], ["H", "2i", 0.1751, 0.0936, 0.3249], ["H", "2i", 0.2014, 0.2453, 0.9917], ["H", "2i", 0.2007, 0.6289, 0.0229], ["H", "2i", 0.2273, 0.9221, 0.602], ["H", "2i", 0.3256, 0.6038, 0.5368], ["O", "2i", 0.4777, 0.7301, 0.411], ["N", "2i", 0.2475, 0.5372, 0.6154], ["N", "2i", 0.4448, 0.9239, 0.84]], "relaxed_in": "r²SCAN+rVV10", "before_relaxation": {"source": "a measured one from the Crystallography Open Database", "space_group": "P-1", "cell": {"a": 3.975, "b": 7.417, "c": 12.82, "alpha": 76.36, "beta": 88.54, "gamma": 88.62}, "sites": [["C", "2i", 0.0193, 0.1689, 0.3803], ["C", "2i", 0.0231, 0.4467, 0.2222], ["C", "2i", 0.023, 0.7234, 0.0633], ["C", "2i", 0.0686, 0.6339, 0.675], ["C", "2i", 0.0736, 0.3674, 0.8227], ["C", "2i", 0.2569, 0.2712, 0.759], ["C", "2i", 0.3569, 0.3537, 0.6505], ["C", "2i", 0.3653, 0.0812, 0.8017], ["H", "2i", 0.1218, 0.8413, 0.0608], ["H", "2i", 0.1406, 0.1674, 0.4443], ["H", "2i", 0.1491, 0.3798, 0.1815], ["H", "2i", 0.1567, 0.1138, 0.3331], ["H", "2i", 0.1739, 0.2584, 0.98], ["H", "2i", 0.1827, 0.6455, 0.0365], ["H", "2i", 0.1834, 0.9003, 0.6011], ["H", "2i", 0.301, 0.597, 0.5447], ["O", "2i", 0.4752, 0.7232, 0.4095], ["N", "2i", 0.2477, 0.5368, 0.6151], ["N", "2i", 0.4503, 0.9334, 0.837]]}}, "notes_on_the_results": {"notes": ["DFT reaches this structure both by itself and after a learned potential has taken the relaxation's first steps. No distortion of lower symmetry was looked for, except any that an order of spins or orbitals brings, so the crystal may be unstable against one.", "Its volume ends 9% smaller than in the measured structure from which it began. The calculation leaves out thermal and zero-point expansion.", "The strongest bonds, judged by their lengths, form separate C₈H₈ON₂ groups, and the shortest contact between those is H–O at 1.74 Å. Between atoms other than H it is O–N at 2.78 Å.", "No moments survive from a start with parallel spins.", "The band gap is indirect, from the zone-boundary point k = (0.5, 0, 0) to Γ. The least direct gap lies at a point near k = (0.5, 0.06, −0.08). Here k is in the reciprocal axes of the conventional cell."]}, "run_times": {"relaxation_and_ground_state": ["The learned potential PET-MAD, first guess at the structure, which DFT may not use (38 atoms): 2.5 min on 4 vCPUs (AMD EPYC).", "r²SCAN+rVV10 single point, 2 runs (38 atoms, 30 k-points, spin-polarised): 8 to 12 s each on 16 vCPUs (AMD EPYC).", "r²SCAN+rVV10 relaxation, 5 runs (38 atoms): from 9 s (24 k-points, 5 steps) to 21 s (30 k-points, 13 steps) on 16 vCPUs (AMD EPYC), summing to 74 s.", "r²SCAN+rVV10 single point with band energies, 3 runs (38 atoms, 30 k-points): from 8 s (bands at 30 k-points) to 15 s (bands at 131 k-points) on 16 vCPUs (AMD EPYC), summing to 32 s.", "Together these used 44 vCPU-minutes."]}}